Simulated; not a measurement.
{"formula": "Sr5Ca2Zn", "space_group": "Pbam", "property": "relaxed structure and formation energy", "method": {"name": "r²SCAN", "program": "dft", "known_error": "On alloys and other crystals with few anions or none in our tests, it missed measured formation enthalpies by 0.05 eV per atom and volumes by 1.5% on average. Its competing phases and elements may have used any of our builds. Put on one zero, their energies agreed within 0.13 meV per atom in nine of ten, but about one magnetic run in fifty ended in another state."}, "notes": ["A learned potential took the relaxation's first steps, and DFT finished it. No distortion of lower symmetry was looked for, except any that an order of spins or orbitals brings, so the crystal may be unstable against one.", "The hull is built from a list of measured and predicted phases of these elements, in the same method. Most of those were relaxed by a learned potential and then loosely by DFT, which in a few left the potential's cell as it was.", "The states at the Fermi level are averaged over about 0.1 eV.", "A label such as Sr1 counts that element's sites, in the structure's order.", "The formation energy is relative to fcc Sr (ferromagnetic in r²SCAN, unlike the real metal; the moments lower that metal by about 8 meV per Sr atom), fcc Ca and hcp Zn.", "Our list of phases has no other structure of this formula, so none was compared."], "caution": "Some of these results are doubtful; see the notes after them.", "values": {"formation_energy_eV_per_atom": -0.01, "energy_above_hull_meV_per_atom": 56, "cohesive_energy_eV_per_atom": 1.84, "band_gap_eV": 0.0, "states_at_fermi_level_per_eV_per_atom": 0.79, "unenhanced_sommerfeld_coefficient_mJ_per_K2_per_mol_of_atoms": 1.87, "density_g_per_cm3": 2.61, "volume_Å3_per_atom": 46.33, "magnetic_order": "antiferromagnetic", "kind_of_order_is_decided_in_this_method": true, "net_moment_μB_per_formula_unit": 0.0, "dimensions_of_bonding": 3, "is_polar": false, "nearest_neighbours_Å": {"Ca–Zn": 3.31, "Sr–Zn": 3.37, "Sr–Sr": 4.07}, "neighbours": {"Sr1": "8 Sr (2 at 4.07, 4 at 4.11 and 2 at 4.19 Å) and 4 Ca at 4.16 Å [cuboctahedron]", "Sr2": "7 Sr at 4.07 to 4.33 Å and 4 Ca (2 at 4.25 and 2 at 4.31 Å)", "Sr3": "2 Zn at 3.37 Å, 2 Ca at 3.68 and 3.81 Å and 8 Sr at 4.07 to 4.33 Å [distorted anticuboctahedron]", "Ca": "2 Zn at 3.31 Å (76° apart), 8 Sr at 3.68 to 4.31 Å and 2 Ca at 4.07 Å [distorted anticuboctahedron]", "Zn": "4 Ca at 3.31 Å and 4 Sr at 3.37 Å"}, "energy_above_that_mixture_meV_per_atom": 56}, "structure": {"cell": {"a": 9.783, "b": 18.616, "c": 4.071}, "sites": [["Sr", "2a", 0, 0, 0], ["Sr", "4g", 0.0072, 0.2253, 0], ["Sr", "4h", 0.1926, 0.3968, 0.5], ["Ca", "4h", 0.1838, 0.6014, 0.5], ["Zn", "2c", 0, 0.5, 0]], "relaxed_in": "r²SCAN", "before_relaxation": {"source": "a calculated one from the Alexandria database", "space_group": "Pbam", "cell": {"a": 9.733, "b": 18.301, "c": 4.08}, "sites": [["Sr", "2a", 0, 0, 0], ["Sr", "4g", 0.0041, 0.2251, 0], ["Sr", "4h", 0.1929, 0.3942, 0.5], ["Ca", "4h", 0.1886, 0.6039, 0.5], ["Zn", "2c", 0, 0.5, 0]]}}, "notes_on_the_results": {"notes": ["Only some starts reach its moments, and DFT often gives such a metal moments that the real one lacks, so this one's may not be real."]}, "run_times": {"relaxation_and_ground_state": ["The learned potential PET-MAD, first guess at the structure, which DFT may not use (16 atoms): 15 s on 4 vCPUs (AMD EPYC).", "r²SCAN single point, 2 runs (16 atoms): 14 s (42 k-points, light settings) and 96 s (12 k-points, spin-polarised) on 4 vCPUs (AMD EPYC).", "r²SCAN single point, 8 runs (spin-polarised, light settings): from 38 s (16 atoms, 48 k-points) to 65 s (16 atoms, 42 k-points) on 16 vCPUs (AMD EPYC), summing to 6.0 min.", "r²SCAN relaxation, 5 runs (16 atoms): from 25 s (128 k-points, 3 steps) to 3.4 min (128 k-points, spin-polarised, 4 steps) on 16 vCPUs (AMD EPYC), summing to 9.1 min.", "r²SCAN single point with band energies (16 atoms, 128 k-points, bands at 114 k-points, spin-polarised): 2.8 min on 16 vCPUs (AMD EPYC).", "Together these used 4.9 vCPU-hours."]}}